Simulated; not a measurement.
{"material": "amorphous Ge₄₈S₃₇Se₁₅", "family": "infrared chalcogenide glasses", "design": {"base": "Ge", "second": "S", "second_percent": 37, "third": "Se", "third_percent": 15, "fourth": null, "fourth_percent": 0}, "nominal_atomic_percent": {"Ge": 48.0, "S": 37.0, "Se": 15.0}, "method": "One cell of this glass, which learned potentials quenched from the melt and DFT then relaxed. One cell's values scatter about the glass's. The melts were cooled under a load, which was chosen to bring six trial glasses near their measured densities. So fast a quench leaves more disorder than a real glass has, and the composition may really crystallise or unmix. VASP then calculated the cells in r²SCAN+rVV10 at one k-point, without spin. A cell counts as relaxed if no force is over 0.15 eV/Å. A learned potential proposes how the ions follow a strain or a field, and directions in which it slides are pinned. That can leave one cell's modulus a fifth too high. The moduli are Voigt's averages, an upper bound. Neighbours are counted within 0.4 Å of the sum of their covalent radii but not across four-membered rings, and their means are over the atoms. The mean bond length averages each kind of bond's median. The formation energy is from the elements' crystals and molecules, whose runs had their own cutoff and k-meshes, with no correction. The electrons' responses are plain r²SCAN's. The spectrum is of independent electrons on a finer mesh, with the empty bands raised by HSE06's shift. Tauc's line is fitted where α is 100,000 to 400,000 per cm. The index is at 1550 nm, from that spectrum alone. The index leaves out the defects' absorption, below the Tauc gap or under 0.25 eV in r²SCAN. A nearly gapless cell's index can be a fifth from the others'.", "check_against_measurements": {"summary": "Against measurements on chalcogenide films and glasses, this method's mean error, and its root-mean-square error in a change, were: density 3% low and 4% (32 cases, and 1 with no value); Young's modulus 14% low and 20% (32 cases); index 7% high and 11% (18 cases); dielectric constant κ 4% high and 24% (8 cases, and 2 with no value); Tauc gap 22% low and 29% (27 cases). Over amorphous materials of all sorts, they were 1% high and 2% for 50 bond lengths, and 1% high and 13% for 53 coordination numbers. Between like materials the Tauc gap did no better than predicting no change. There were too few cases to judge dielectric constant κ. No formation energy or thermal conductivity was compared.", "properties": {"density": {"bar": "met", "least_change_taken_as_resolved": "10%"}, "Young's modulus": {"bar": "missed, with an error in a change of 20%, against a bar of 13% and 44% for predicting no change", "least_change_taken_as_resolved": "22%"}, "refractive index": {"bar": "missed, with an error in a change of 11%, against a bar of 3.5% and 22% for predicting no change", "least_change_taken_as_resolved": "13%"}, "mean bond length": {"bar": "missed, with an error in a change of 2.7% among films, against a bar of 2% and 22% for predicting no change", "least_change_taken_as_resolved": "4%"}, "mean coordination number": {"bar": "missed, with an error in a change of 13% (15% among films), against a bar of 10% and 69% for predicting no change", "least_change_taken_as_resolved": "17%"}}, "failed": {"Tauc gap, between like materials": "an error in a change of 29%, against a bar of 9% and 24% for predicting no change"}}, "atoms_in_the_cell": {"Ge": 48, "S": 37, "Se": 15}, "density_g_per_cm3": 3.957, "youngs_modulus_gpa": 29.692, "mean_coordination": 2.92, "mean_bond_length_angstrom": 2.414, "formation_energy_ev_per_atom": -0.152, "static_dielectric_constant": 20.085, "refractive_index": 3.121, "tauc_gap_ev": 0.927, "bulk_modulus_gpa": 21.469, "shear_modulus_gpa": 11.694, "electronic_dielectric_constant": 9.343, "hse06_gap_between_levels_at_gamma_ev": 1.192, "failures": [], "structure_from_the_learned_potential": {"cubic_cell_side_angstrom": 13.387, "positions_angstrom": {"Ge": [[7.934, 11.317, 9.494], [5.439, 6.498, 10.451], [2.637, 6.893, 3.735], [0.495, 11.497, 4.646], [7.543, 9.322, 11.045], [13.014, 11.39, 13.04], [6.765, 6.813, 6.507], [7.104, 11.099, 5.976], [3.004, 2.919, 8.138], [11.206, 5.205, 7.545], [4.675, 8.316, 3.18], [0.695, 2.211, 1.624], [3.137, 0.718, 5.736], [3.852, 10.691, 3.626], [10.592, 11.637, 6.132], [11.003, 7.954, 2.628], [10.523, 2.059, 1.795], [2.948, 10.301, 1.249], [9.378, 5.312, 9.258], [7.737, 3.365, 10.017], [1.467, 13.194, 11.511], [4.365, 10.453, 8.638], [4.073, 1.482, 10.169], [5.595, 0.062, 2.186], [12.359, 0.282, 4.366], [9.239, 12.082, 2.766], [3.874, 4.965, 7.0], [12.226, 4.947, 4.548], [12.807, 2.745, 11.75], [11.294, 4.836, 0.993], [7.023, 7.408, 3.144], [13.217, 6.202, 10.371], [0.54, 8.039, 12.842], [7.708, 0.487, 3.445], [7.269, 2.045, 12.115], [9.567, 7.302, 12.446], [4.164, 5.801, 0.156], [8.821, 10.547, 0.841], [4.517, 13.359, 13.218], [0.932, 13.04, 7.981], [6.689, 5.143, 0.376], [9.17, 13.349, 10.289], [2.655, 3.944, 1.322], [12.123, 2.229, 8.78], [3.618, 1.065, 3.34], [0.946, 7.289, 6.388], [11.005, 10.218, 10.559], [4.026, 6.979, 8.359]], "S": [[12.589, 10.767, 6.502], [11.23, 13.009, 2.303], [6.181, 2.869, 0.474], [3.394, 11.439, 12.71], [12.777, 1.25, 13.378], [6.139, 11.947, 8.242], [0.71, 1.825, 10.175], [9.564, 10.585, 4.375], [2.068, 5.451, 5.517], [13.312, 9.862, 11.229], [0.695, 9.72, 1.185], [5.808, 4.925, 5.822], [8.472, 1.578, 8.812], [2.95, 1.472, 12.46], [13.143, 4.581, 8.562], [1.331, 8.576, 4.598], [12.447, 2.438, 3.374], [8.683, 8.312, 1.704], [5.902, 0.248, 11.366], [5.874, 11.273, 2.632], [7.146, 0.0, 5.532], [9.102, 10.673, 7.543], [3.392, 5.922, 11.481], [6.917, 5.265, 2.63], [2.278, 12.019, 6.246], [2.868, 12.811, 9.552], [8.235, 7.522, 5.023], [10.737, 10.296, 13.057], [3.65, 3.298, 3.337], [10.662, 0.438, 5.885], [5.719, 4.034, 9.466], [10.75, 3.787, 5.952], [10.767, 6.69, 10.455], [10.906, 2.907, 10.671], [11.678, 7.222, 0.385], [10.447, 5.689, 3.086], [7.136, 10.761, 12.877]], "Se": [[9.074, 0.613, 12.652], [1.215, 1.92, 6.514], [0.319, 4.766, 12.373], [5.022, 8.467, 6.711], [7.992, 7.151, 8.507], [4.405, 8.302, 0.764], [4.808, 1.533, 7.147], [1.737, 0.093, 2.248], [8.772, 2.532, 3.476], [11.45, 12.668, 10.109], [11.917, 7.225, 6.372], [9.142, 4.884, 13.022], [1.313, 5.946, 2.018], [1.818, 7.952, 8.47], [5.116, 9.328, 10.675]]}}, "structure_relaxed_by_dft": {"cubic_cell_side_angstrom": 13.496, "positions_angstrom": {"Ge": [[7.972, 11.48, 9.624], [5.049, 7.17, 10.641], [3.022, 6.993, 3.662], [0.31, 11.632, 4.641], [7.637, 9.41, 11.111], [13.415, 11.399, 13.127], [6.87, 6.845, 6.673], [7.05, 11.374, 6.126], [2.921, 2.967, 8.196], [11.258, 5.525, 7.43], [5.006, 8.501, 3.307], [0.706, 2.108, 1.658], [3.045, 0.76, 5.791], [3.985, 10.828, 3.681], [10.617, 11.813, 6.229], [11.135, 8.018, 2.411], [10.626, 2.001, 1.671], [3.144, 10.294, 1.288], [9.361, 5.063, 9.156], [7.697, 3.414, 10.47], [1.438, 13.238, 11.507], [4.3, 10.776, 8.578], [4.273, 1.637, 10.214], [5.625, 0.104, 2.207], [12.345, 0.286, 4.34], [9.285, 12.121, 2.807], [3.913, 5.054, 7.13], [12.543, 5.119, 4.473], [12.967, 2.672, 11.846], [11.558, 4.86, 1.087], [7.231, 7.41, 3.291], [13.125, 6.116, 10.475], [0.559, 7.979, 12.448], [7.778, 0.484, 3.444], [7.272, 2.005, 12.463], [9.529, 6.904, 12.562], [3.897, 6.208, 0.108], [8.917, 10.568, 0.879], [4.544, 13.491, 13.367], [0.744, 13.032, 7.972], [6.756, 5.131, 0.369], [9.214, 13.444, 10.604], [2.794, 3.652, 1.157], [12.073, 2.353, 8.851], [3.606, 0.95, 3.412], [1.135, 7.497, 6.115], [10.996, 10.214, 10.927], [3.974, 7.191, 8.341]], "S": [[12.627, 10.975, 6.674], [11.269, 13.098, 2.298], [6.123, 2.841, 0.67], [3.483, 11.548, 12.919], [12.899, 1.184, 0.004], [6.19, 12.212, 8.366], [0.649, 1.687, 10.202], [9.749, 10.663, 4.452], [2.286, 5.604, 5.405], [13.388, 10.002, 11.171], [1.019, 9.55, 0.913], [5.914, 4.905, 6.105], [8.456, 1.567, 9.222], [2.957, 1.409, 12.532], [13.164, 4.654, 8.624], [1.644, 8.707, 4.293], [12.64, 2.381, 3.399], [8.714, 8.319, 1.738], [5.956, 0.272, 11.574], [5.978, 11.405, 2.609], [7.212, 0.139, 5.576], [9.099, 10.864, 7.619], [2.869, 7.069, 11.72], [6.642, 5.368, 2.688], [2.137, 12.154, 6.178], [2.521, 12.473, 9.511], [8.435, 7.384, 5.185], [10.924, 10.29, 13.408], [3.615, 3.179, 3.299], [10.659, 0.502, 5.878], [5.439, 3.684, 10.096], [11.17, 3.891, 5.894], [10.716, 6.401, 10.561], [11.006, 2.814, 10.89], [11.675, 7.112, 0.224], [10.659, 5.785, 3.095], [7.255, 10.824, 12.989]], "Se": [[9.074, 0.526, 13.016], [1.221, 2.106, 6.483], [0.551, 4.657, 12.327], [5.179, 8.547, 6.703], [7.864, 7.05, 8.782], [4.839, 8.469, 0.835], [4.749, 1.582, 7.162], [1.689, 13.46, 2.324], [8.833, 2.527, 3.34], [11.469, 12.663, 10.436], [12.296, 7.365, 5.919], [9.273, 4.586, 13.495], [1.854, 6.077, 1.754], [1.768, 8.158, 8.276], [5.16, 9.674, 10.68]]}}, "run_times": ["melt and quench on a learned NEP in LAMMPS, and an anneal on PET-MAD-S 1.6, 6 runs (100 atoms): 800 to 1,559 s each on 4 vCPUs (AMD EPYC, Intel Xeon).", "r²SCAN+rVV10 relaxation in VASP, 6 runs (100 atoms): 234 to 1,192 s each on 16 vCPUs (AMD EPYC, Intel Xeon).", "r²SCAN response to a field in VASP, 4 runs (100 atoms): 1,497 to 2,212 s each on 16 vCPUs (AMD EPYC, Intel Xeon).", "r²SCAN+rVV10 force constants in VASP, 4 runs (100 atoms): 414 to 851 s each on 16 vCPUs (AMD EPYC, Intel Xeon).", "r²SCAN+rVV10 elastic constants in VASP, 6 runs (100 atoms): 574 to 1,277 s each on 16 vCPUs (AMD EPYC, Intel Xeon).", "HSE06 levels in VASP, 4 runs (100 atoms): 125 to 356 s each on 16 vCPUs (AMD EPYC, Intel Xeon).", "r²SCAN optical spectrum in VASP, 4 runs (100 atoms): 404 to 460 s each on 16 vCPUs (AMD EPYC, Intel Xeon)."]}